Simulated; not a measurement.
{"formula": "SnGe3S4", "space_group": "Pm", "property": "band gap", "method": {"name": "HSE06, without phonons or spin–orbit coupling, but for the values that name the coupling", "program": "dft", "known_error": "In our tests on 150 semiconductors to which it gave 1 to 4 eV, HSE06 missed the measured gap by 0.3 eV on average, and was up to about 1 eV too narrow in ionic ones."}, "notes": ["HSE06's band edges were sought on its k-mesh, at points where the ground state's bands lie at or near their edges, and where its own levels pointed to a narrower gap. So a place that symmetry doesn't fix is usually taken from those bands, and is only rough.", "The change that spin–orbit coupling makes to the gap is from HSE06 made self-consistent with it.", "Coordinates of k are in the reciprocal axes of the conventional cell."], "values": {"band_gap_eV": 1.51, "gap_type": "indirect", "valence_top_at": "near k = (0.41, 0, −0.37)", "conduction_bottom_at": "near k = (0.1, 0.5, 0)", "least_direct_gap_eV": 1.78, "least_direct_gap_at": "Γ", "band_gap_with_spin_orbit_eV": 1.47, "least_direct_gap_with_spin_orbit_eV": 1.77}, "measured": ["Measured on Ge0.75Sn0.25S (Pnma): band gap 1.4 eV (nanostructure, diffuse reflectance).", "Measured on Ge0.75Sn0.25S (Pnma): smallest direct gap 1.43 eV (nanostructure, diffuse reflectance)."], "structure": {"cell": {"a": 4.435, "b": 3.693, "c": 10.702, "beta": 90.09}, "sites": [["Sn", "1a", 0, 0, 0], ["Ge", "1a", 0.2444, 0, 0.5053], ["Ge", "1b", 0.5161, 0.5, 0.2643], ["Ge", "1b", 0.7485, 0.5, 0.7528], ["S", "1a", 0.3933, 0, 0.7275], ["S", "1a", 0.8722, 0, 0.2419], ["S", "1b", 0.4016, 0.5, 0.0423], ["S", "1b", 0.8897, 0.5, 0.5353]], "relaxed_in": "r²SCAN+rVV10", "starting_structure": "a calculated one from the Open Quantum Materials Database"}, "ground_state": {"method": "r²SCAN+rVV10", "program": "dft", "energy_above_hull_meV_per_atom": 27, "band_gap_eV": 1.23, "band_gap_with_spin_orbit_eV": 1.2, "magnetic_order": "none"}, "run_times": {"this_property": ["HSE06 single point with band energies, 2 runs (8 atoms): 12 s (30 k-points, bands at 3 k-points) and 39 s (96 k-points, bands at 9 k-points) on 16 vCPUs (AMD EPYC).", "HSE06+SOC single point with band energies (8 atoms, 30 k-points, bands at 3 k-points): 90 s on 16 vCPUs (AMD EPYC).", "Together these used 38 vCPU-minutes."]}}